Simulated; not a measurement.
{"formula": "Na2Pa2ZrSe6", "space_group": "C2/m", "property": "magnetic ground state among collinear orders", "method": {"name": "r²SCAN+rVV10", "program": "dft", "known_error": "On compounds of Ce, Yb and the actinides in our tests, it told rightly whether a magnet has a net moment or is an antiferromagnet in 29 of 41, and gave moments to 30 of 43 that have no magnetic order. Its competing phases and elements may have used any of our builds. Put on one zero, their energies agreed within 0.13 meV per atom in nine of ten, but about one magnetic run in fifty ended in another state."}, "notes": ["The moments are spins alone, and a site's is that within a sphere whose radius is about 0.4 of its atom's shortest bond.", "The values with spin–orbit coupling rest on a further run, with no atom moved and the spins started along c. All the others leave it out.", "Few compounds of Pa have been made, so a missing competing phase is likelier than usual.", "A partly filled 5f shell has several states in r²SCAN, and a calculation can end in one that is up to 0.1 eV per atom above the lowest, with another gap and another ranking of the magnetic orders.", "The moments on protactinium are the spins alone, without the orbital moment, which opposes the spin and is usually as large or larger. The real moments on protactinium, and their order, may be quite different, or they may vanish.", "r²SCAN puts the filled 5f levels of protactinium too high and the empty ones too low, which can close a gap.", "r²SCAN+rVV10 can give a metal moments that are too large, or that the real one lacks, and can choose the wrong order."], "caution": "Some of these results are doubtful; see the notes after them.", "structure": {"cell": {"a": 6.964, "b": 11.827, "c": 7.415, "beta": 107.63}, "sites": [["Na", "4g", 0, 0.171, 0], ["Pa", "4h", 0, 0.3399, 0.5], ["Zr", "2c", 0, 0, 0.5], ["Se", "4i", 0.2381, 0, 0.2588], ["Se", "8j", 0.238, 0.1625, 0.7313]], "relaxed_in": "r²SCAN+rVV10", "starting_structure": "a calculated one from the Alexandria database"}, "values": {"magnetic_order": "antiferromagnetic", "kind_of_order_is_decided_in_this_method": false, "net_moment_μB_per_formula_unit": 0.0, "site_moments_μB": {"Pa": [1.05, -1.05], "Zr": [0.59, -0.59]}, "with_spin_orbit": {"sizes_of_spin_moments_μB": {"Pa": 0.96, "Zr": 0.61}}, "without_it_on_the_same_k_points": {"sizes_of_spin_moments_μB": {"Pa": 1.05, "Zr": 0.59}}, "list_of_orders": [{"order": "the ground state's order (spins opposed in none of the Pa–Pa pairs at 3.79 Å, none of the Pa–Zr pairs at 4.02 Å, none of the Pa–Pa pairs at 6.96 Å and all at 7.42 Å)", "energy_meV_per_magnetic_atom": -3.5}, {"order": "parallel spins", "energy_meV_per_magnetic_atom": 0}, {"order": "spins opposed in none of the Pa–Pa pairs at 3.79 Å, all of the Pa–Zr pairs at 4.02 Å, none of the Pa–Pa pairs at 6.96 Å and all at 7.42 Å (0.3 μB on Zr)", "energy_meV_per_magnetic_atom": 35}, {"order": "spins opposed in all of the Pa–Pa pairs at 3.79 Å, none of the Pa–Zr pairs at 4.02 Å, none of the Pa–Pa pairs at 6.96 Å and all at 7.42 Å (0.7 μB on Pa)", "energy_meV_per_magnetic_atom": 79}]}, "ground_state": {"method": "r²SCAN+rVV10", "program": "dft", "energy_above_hull_meV_per_atom": 68}, "notes_on_the_results": {"notes": ["By their coarse meshes of k-points, the list's energies can be several meV off.", "The magnetic order is undecided, since the lowest states are too close to rank with confidence. One of them has a net moment of 4.0 μB per formula unit, and the values are for another. Spins are parallel out to 6.96 Å, and opposed in all of the Pa–Pa pairs at 7.42 Å and in all of the Zr–Zr pairs at 7.42 Å. The spins form alternating (001) layers, 7.1 Å apart.", "This is the lowest state found from 15 collinear starts. The list's distances and energies, per Pa or Zr atom, are from rougher runs with fewer k-points, on the structure relaxed from parallel spins. With the full k-points, and relaxed only where that promised a gain, this state lies 3.4 meV per Pa or Zr atom below parallel spins. Relaxing this order promised next to no gain, so its structure is the one to which the parallel start relaxed. The list leaves out further states, from +36 up."]}}